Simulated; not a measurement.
{"formula": "BaH2TeO2F4", "space_group": "Pmn2_1", "property": "Seebeck coefficient against doping and temperature", "of": {"carriers": "electrons"}, "method": {"name": "Boltzmann equation at a constant relaxation time, on HSE06's bands with spin–orbit coupling, as our own script fitted them to its levels and r²SCAN's", "program": "The DFT code and BoltzTraP2 26.3.1", "known_error": "In our only tests with gaps over 1 eV in r²SCAN, on three oxides and TiCoSb, whose gaps reach 2.2 eV, it fell short of all 14 measured coefficients, typically by a third. Our checks add no k-points between the lines that a note describes, so a value can occasionally be off by several times what they show, above all where many bands cross near an edge, as in a supercell."}, "notes": ["Each mass is that of one parabolic band with as many electrons and the same conductivity or Seebeck coefficient.", "The values without an axis are for grains of all orientations side by side.", "While one sign of carrier conducts, the coefficient depends on how the relaxation time changes with energy, and not on its length. The second set of values has scattering in proportion to the density of states, which in doped crystals missed measurements by more, nearly always falling short, and sometimes had the wrong sign.", "Doping only moves the Fermi level in the static crystal's bands, which is crude at 10²¹ per cm³. Phonon drag and polarons are left out, and whether the crystal can be so doped or so heated isn't calculated.", "The remaining notes are on the crystal's structure and ground state.", "The gap in r²SCAN is typically 20 to 30% too narrow, by our tests.", "With spin–orbit coupling a gap in r²SCAN is usually too narrow, so it needn't be nearer the real one than the gap without."], "caution": "Some of these results are doubtful; see the notes after them.", "structure": {"cell": {"a": 8.236, "b": 7.057, "c": 4.697}, "sites": [["Ba", "2a", 0, -0.1439, 0], ["H", "4b", 0.2075, 0.4564, -0.0607], ["Te", "2a", 0, 0.3604, 0.3103], ["O", "4b", 0.1695, 0.5139, 0.1167], ["F", "2a", 0, 0.2376, -0.0657], ["F", "2a", 0, 0.6922, 0.5092], ["F", "4b", 0.1699, 0.1314, 0.3455]], "relaxed_in": "r²SCAN", "starting_structure": "a calculated one from the Open Quantum Materials Database"}, "values": {"net_doping_per_cm3": [1e+18, 1e+19, 1e+20, 1e+21], "seebeck_coefficient_microvolt_per_K": {"300 K": [-755, -557, -360, -164], "600 K": [-801, -602, -404, -202], "900 K": [-818, -619, -420, -219]}, "seebeck_coefficient_with_scattering_by_density_of_states_microvolt_per_K": {"300 K": [-703, -505, -314, -156], "600 K": [-797, -599, -401, -208], "900 K": [-826, -628, -429, -230]}, "seebeck_coefficient_by_axis_microvolt_per_K": {"a": {"300 K": [-762, -564, -365, -163], "600 K": [-795, -597, -398, -194], "900 K": [-807, -609, -410, -206]}, "b": {"300 K": [null, null, null, null], "600 K": [null, null, null, null], "900 K": [-831, -633, -435, -243]}, "c": {"300 K": [-769, -570, -373, -180], "600 K": [-821, -622, -424, -223], "900 K": [-836, -638, -439, -237]}}, "conductivity_over_relaxation_time_1e18_per_ohm_m_s": {"300 K": [0.0057, 0.057, 0.57, 5.5], "600 K": [0.0051, 0.051, 0.51, 4.9], "900 K": [0.0045, 0.045, 0.45, 4.3]}, "conductivity_over_relaxation_time_by_axis_1e18_per_ohm_m_s": {"a": {"300 K": [0.011, 0.11, 1.1, 11], "600 K": [0.0099, 0.099, 0.98, 9.5], "900 K": [0.0084, 0.084, 0.83, 8.0]}, "b": {"300 K": [null, null, null, null], "600 K": [null, null, null, null], "900 K": [0.0011, 0.011, 0.11, 1.0]}, "c": {"300 K": [0.004, 0.04, 0.4, 4.0], "600 K": [0.0041, 0.041, 0.41, 4.1], "900 K": [0.004, 0.04, 0.4, 4.0]}}, "fermi_level_above_the_conduction_band_bottom_eV": {"300 K": [-0.16, -0.1, -0.04, 0.03], "600 K": [-0.37, -0.25, -0.13, 0.0], "900 K": [-0.6, -0.42, -0.24, -0.05]}, "conductivity_mass_in_electron_masses": {"300 K": [5.0, 5.0, 5.0, 5.1], "600 K": [5.6, 5.6, 5.6, 5.7], "900 K": [6.3, 6.3, 6.3, 6.5]}, "seebeck_mass_in_electron_masses": {"300 K": [7.6, 7.6, 7.6, 7.0], "600 K": [5.4, 5.4, 5.3, 4.9], "900 K": [4.1, 4.1, 4.1, 3.8]}, "highest_power_factor_over_relaxation_time_1e10_W_per_m_K2_s": {"300 K": 15, "600 K": 20, "900 K": 21}, "doping_at_that_power_factor_per_cm3": {"300 K": 9e+20, "600 K": 1e+21, "900 K": 1e+21}, "seebeck_coefficient_at_that_power_factor_microvolt_per_K": {"300 K": -177, "600 K": -202, "900 K": -219}, "gap_of_these_bands_eV": 6.18}, "ground_state": {"method": "r²SCAN", "program": "dft", "energy_above_hull_meV_per_atom": 38, "magnetic_order": "none"}, "notes_on_the_results": {"notes": ["The bands are r²SCAN's, corrected by a fit to HSE06's own levels at 38 k-points. Near the edges the fit misses a point that is left out of it by about 2 meV, on average.", "The bands have a gap of 6.18 eV, against a gap of 5.26 eV in r²SCAN with spin–orbit coupling.", "Within 0.3 eV of their bottom, the conduction bands have minima at a point near k = (0, 0.35, 0) (2 valleys, in one spin–orbit branch), at the zone-boundary point k = (0, 0.5, 0) (one valley, in one spin–orbit branch, 0.03 eV higher), at the zone-boundary point k = (0.5, 0, 0.5) (one valley, in one spin–orbit branch, 0.04 eV higher), at the zone-boundary point k = (0.5, 0.5, 0) (one valley, 0.20 eV higher) and further off at other points. Here k is in the reciprocal axes of the conventional cell. Valleys with a barrier of under 15 meV between them count as one. Where the coupling parts the spins, a valley that is named for a point may lie beside it. Where two bands cross, the interpolation can make the crossing look like a valley.", "The sums count the calculated bands' states within 1.2 eV of the band edges, with BoltzTraP2's limit on the Fermi function's argument (fd._FD_XMAX) set to 60. For the second set, our script finds the mean squared velocity at each energy in bins of 0.005 meV, on up to eight randomly shifted k-meshes.", "BoltzTraP2 interpolated the bands from 459 k-points that symmetry leaves distinct, and misses further points near the edges by about 1 meV. The crystal's lattice planes lie up to 8.2 Å apart, so each k-point near a band edge was put on a line of 12 across the zone, at right angles to those planes. As a check, the sums were repeated with lines of half as many, and with a Fourier series that is smoother from one line to the next, each time with other random shifts. That changes the given tables of Seebeck coefficients and conductivities by 5% or less, with a coefficient's size taken as at least 86 μV/K and at most 500. Any that it changes by over 5%, or doesn't give, is null, as is an axis's coefficient wherever its conductivity is. So is any mass or power factor that rests on one, or itself changes by over 10%, or whose best doping isn't settled.", "The highest power factor is sought among the dopings of 10¹⁷ to 10²¹ per cm³ that give the coefficient the carriers' own sign, and leave the Fermi level within 0.5 eV of the gap. At 600 and 900 K it is still rising at one of those limits.", "The remaining notes are on the crystal's structure and ground state.", "The crystal's relaxation moved far from the starting structure."]}, "run_times": {"this_property": ["r²SCAN+SOC single point with band energies, 7 runs (20 atoms, 54 k-points): from 24 s (bands at 8 k-points) to 2.3 min (bands at 93 k-points) on 16 vCPUs (Intel Xeon), summing to 7.0 min.", "Gaussian-process model of a hybrid's correction to the bands, 3 runs: 2 s each on 4 vCPUs (Intel Xeon), summing to 6 s.", "HSE06+SOC single point with band energies, 2 runs (20 atoms, 18 k-points, light settings): 3.9 min (bands at 12 k-points) and 11 min (bands at 18 k-points) on 16 vCPUs (Intel Xeon).", "r²SCAN+SOC single point with band energies, 3 runs (20 atoms, 54 k-points, bands at 88 k-points): 3.2 to 5.1 min each on 16 vCPUs (Intel Xeon), summing to 12 min.", "BoltzTraP2, band interpolation and Boltzmann transport, 3 runs (20 atoms, 16 bands): from 27 s (459 irreducible k-points) to 29 s (252 irreducible k-points) on 4 vCPUs (Intel Xeon), summing to 84 s.", "BoltzTraP2, band interpolation and search for valleys (20 atoms, 16 bands, 201 irreducible k-points): 4 s on 4 vCPUs (Intel Xeon).", "Together these used 9.2 vCPU-hours."]}}